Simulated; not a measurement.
{"series": "Decomposition of Nb(L)5 in the gas", "what_changes": "the ligand L", "about": "These values are gathered from the members' own records, and the series may have further members that aren't given here. A pair of members is compared in the methods that have both. The methods disagree on it if two put it in opposite orders, each by more than any stated margin, and it's otherwise too close to tell if one is within that margin. Signs are counted likewise. A percentage is null where the mean size is within the margin. Agreement between methods doesn't show that they're right.", "quantities": [{"quantity": "log10 of the forward rate per second of the first step of decomposition, or of a ceiling on it, at 300 °C", "methods_and_checks": ["Single points in Gaussian bases in the DFT code, on PBE0-D3(BJ) structures, for the single steps that a search with the learned potential OrbMol-v2 found likeliest. Saddles have transition-state theory's rates, and bonds that break without one a ceiling, from rejoining at every collision. The rates are for 10 Pa of the vapour in 100 Pa of N2, and are forward ones alone, so less is lost where the products rejoin. Surfaces, chains and routes of several steps aren't counted, and can be far faster. Against 5 measured rates of silanes' and aluminium alkyls' eliminations at high pressure, the rates were off by a mean factor of 18.1 in ωB97M-V, 19.8 in PBE0-D3(BJ) and 86.0 in r²SCAN-D4. As free-energy barriers, in ωB97M-V, 8 differences between them of over 0.2 eV (0.68 on average) were 29% off, and 100% had the right sign. So ωB97M-V missed our pass mark (tenfold, with differences under 50% off and 85% right in sign). No transition metal's rate was checked, nor the slowing at low pressure."], "members": [{"member": "Nb(CH3O)5", "note": "In ωB97M-V at 300 °C the fastest is Nb(CH3O)5 → Nb(CH3O)3(HCHO) + CH3OH, which has the rate of its saddle. Each channel is weighted by the share of the formula units that are in its reactant. Its own record has doubts.", "ωB97M-V": -4.1, "PBE0-D3(BJ)": -3.0, "r²SCAN-D4": -2.9, "ωB97M(2)": -3.9, "CCSD(T)": -3.8}, {"member": "Nb(N(CH3)2)5", "note": "In ωB97M-V at 300 °C the fastest is Nb(N(CH3)2)5 → Nb(N(CH3)2)4 + N(CH3)2, which has only a ceiling. It's for single molecules, with no oligomer counted.", "ωB97M-V": 2.0, "PBE0-D3(BJ)": 2.9, "r²SCAN-D4": 2.4, "ωB97M(2)": 1.4}, {"member": "NbBr5", "note": "In ωB97M-V at 300 °C the fastest is NbBr5 → NbBr4 + Br, which has only a ceiling. Each channel is weighted by the share of the formula units that are in its reactant. Its own record has doubts.", "ωB97M-V": -0.4, "PBE0-D3(BJ)": -2.6, "r²SCAN-D4": -4.1, "ωB97M(2)": -2.8, "CCSD(T)": -2.4}, {"member": "NbCl5", "note": "In ωB97M-V at 300 °C the fastest is NbCl5 → NbCl4 + Cl, which has only a ceiling. Each channel is weighted by the share of the formula units that are in its reactant.", "ωB97M-V": -7.1, "PBE0-D3(BJ)": -8.3, "r²SCAN-D4": -10.3, "ωB97M(2)": -8.3, "CCSD(T)": -7.7}, {"member": "NbF5", "note": "In ωB97M-V at 300 °C the fastest is NbF5 → NbF4 + F, which has only a ceiling. Each channel is weighted by the share of the formula units that are in its reactant. Its own record has doubts.", "ωB97M-V": -28.5, "PBE0-D3(BJ)": -28.0, "r²SCAN-D4": -30.9, "ωB97M(2)": -29.1, "CCSD(T)": -28.7}, {"member": "NbI5", "note": "In ωB97M-V at 300 °C the fastest is NbI5 → NbI4 + I, which has only a ceiling. Each channel is weighted by the share of the formula units that are in its reactant. Its own record has doubts.", "ωB97M-V": 4.9, "PBE0-D3(BJ)": 2.7, "r²SCAN-D4": 2.3, "ωB97M(2)": 2.4, "CCSD(T)": 2.9}], "agreement": {"margin": 0.5, "all methods": {"on_each_member's_sign": {"agree": 5, "disagree": 0, "too_close_to_tell": 1}, "on_each_pair's_order": {"agree": 13, "disagree": 1, "too_close_to_tell": 1}}, "PBE0-D3(BJ) against ωB97M-V": {"on_each_member's_sign": {"agree": 5, "disagree": 0, "too_close_to_tell": 1}, "on_each_pair's_order": {"agree": 13, "disagree": 0, "too_close_to_tell": 2}, "mean_difference": -0.517, "mean_absolute_difference_as_percent_of_the_mean_size": 17.2, "mean_absolute_difference_in_changes_between_members_as_percent_of_their_mean_size": 13.9}, "r²SCAN-D4 against ωB97M-V": {"on_each_member's_sign": {"agree": 5, "disagree": 0, "too_close_to_tell": 1}, "on_each_pair's_order": {"agree": 13, "disagree": 1, "too_close_to_tell": 1}, "mean_difference": -1.72, "mean_absolute_difference_as_percent_of_the_mean_size": 28.7, "mean_absolute_difference_in_changes_between_members_as_percent_of_their_mean_size": 17.9}, "ωB97M(2) against ωB97M-V": {"on_each_member's_sign": {"agree": 5, "disagree": 0, "too_close_to_tell": 1}, "on_each_pair's_order": {"agree": 15, "disagree": 0}, "mean_difference": -1.18, "mean_absolute_difference_as_percent_of_the_mean_size": 16.0, "mean_absolute_difference_in_changes_between_members_as_percent_of_their_mean_size": 9.8}, "CCSD(T) against ωB97M-V": {"on_each_member's_sign": {"agree": 4, "disagree": 0, "too_close_to_tell": 1}, "on_each_pair's_order": {"agree": 10, "disagree": 0}, "mean_difference": -0.9, "mean_absolute_difference_as_percent_of_the_mean_size": 11.3, "mean_absolute_difference_in_changes_between_members_as_percent_of_their_mean_size": 8.7}}}]}